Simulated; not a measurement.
{"formula": "Na2PbUF8", "space_group": "Pmmm", "property": "magnetic ground state among collinear orders", "method": {"name": "r²SCAN+U (U = 1 eV on uranium)", "program": "dft", "known_error": "On oxides and halides of Ce and uranium we have tested it on only two measured magnets, which are too few to give its error."}, "notes": ["The moments are spins alone, and a site's is that within a sphere whose radius is about 0.4 of its atom's shortest bond.", "The values with spin–orbit coupling rest on a further run, with no atom moved and the spins started along c. All the others leave it out. A small change in an actinide's spin doesn't show that the coupling matters little.", "The moments on uranium are the spins alone, without the orbital moment, which opposes the spin and is usually as large or larger. The real moments on uranium, and their order, may be quite different, or they may vanish.", "In our tests on UO₂, CeO₂ and CeF₃, the gap in r²SCAN+U was about 1 to 3 eV too narrow (against the measured gaps in Chen and Kaltsoyannis, J. Phys. Chem. C 126, 11426, 2022; Lukens et al., Chemical Science, 2023; and Itoh et al., Journal of Luminescence, 2009).", "With spin–orbit coupling a gap in r²SCAN+U is usually too narrow, so it needn't be nearer the real one than the gap without."], "caution": "Some of these results are doubtful; see the notes after them.", "structure": {"cell": {"a": 4.012, "b": 5.616, "c": 7.987}, "sites": [["Na", "2q", 0, 0, 0.232], ["Pb", "1f", 0.5, 0.5, 0], ["U", "1h", 0.5, 0.5, 0.5], ["F", "2m", 0, 0.2448, 0], ["F", "2n", 0, 0.2764, 0.5], ["F", "4v", 0.5, 0.2555, 0.2811]], "relaxed_in": "r²SCAN+U (U = 1 eV on uranium)", "starting_structure": "a calculated one from the Alexandria database"}, "values": {"magnetic_order": "antiferromagnetic", "kind_of_order_is_decided_in_this_method": true, "net_moment_μB_per_formula_unit": 0.0, "site_moments_μB": {"U": [1.68, -1.68]}, "with_spin_orbit": {"sizes_of_spin_moments_μB": {"U": 1.6}}, "without_it_on_the_same_k_points": {"sizes_of_spin_moments_μB": {"U": 1.68}}, "list_of_orders": [{"order": "the ground state's order (spins opposed in all of the U–U pairs at 4.01 Å, none at 5.62 Å and all at 7.99 Å)", "energy_meV_per_magnetic_atom": -1.1}, {"order": "spins opposed in all of the U–U pairs at 4.01 Å, all at 5.62 Å and all at 7.99 Å", "energy_meV_per_magnetic_atom": -1.1}, {"order": "spins opposed in all of the U–U pairs at 4.01 Å, none at 5.62 Å and none at 7.99 Å", "energy_meV_per_magnetic_atom": -1.1}, {"order": "spins opposed in all of the U–U pairs at 4.01 Å, all at 5.62 Å and none at 7.99 Å", "energy_meV_per_magnetic_atom": -1.0}, {"order": "parallel spins", "energy_meV_per_magnetic_atom": 0}]}, "ground_state": {"method": "r²SCAN+U", "program": "dft", "energy_above_hull_meV_per_atom": 35}, "notes_on_the_results": {"notes": ["By their coarse meshes of k-points, the list's energies can be several meV off.", "Spins are opposed in all of the U–U pairs at 4.01 Å and in none at 5.62 Å. The spins form alternating (101) layers, 3.6 Å apart.", "This is the lowest state found from nine collinear starts. The list's distances and energies, per U, are from rougher runs with fewer k-points, on the structure relaxed from parallel spins. With the full k-points, and relaxed only where that promised a gain, this state lies 1.1 meV per U below parallel spins. Relaxing this order promised next to no gain, so its structure is the one to which the parallel start relaxed. The list leaves out further states, from −0.1 up.", "The electrons with a U may settle in several states, and this is the lowest that a search found in this cell. A run that starts from free atoms' orbitals, with high parallel spins, ends instead in another insulating state. That lies 18 meV per atom above the lowest state that a search of the orbitals finds, with both on a starting guess that a learned potential had relaxed and DFT hadn't."]}}